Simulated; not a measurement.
{"formula": "TlGaTe2", "space_group": "I4/mcm", "property": "relaxed structure and ground state", "method": {"name": "LDA", "program": "dft", "in_general": "The crystal is relaxed with density functional theory in a plane-wave PAW code, using LDA, the local density approximation, with spin. DFT starts from a learned potential's guess (PET-MAD or PET-OMat) where that lies near the starting structure, and from the starting structure too where the guess goes far. A few collinear magnetic orders are tried wherever a moment survives, and the relaxation keeps the starting symmetry unless such an order lowers it. All this is at 0 K, for perfectly ordered crystals, without zero-point energy, spin–orbit coupling, a Hubbard U or long-range dispersion forces.", "caveats": ["Its PAW files were made for PBE, and in tests two programs' LDA formation energies typically differed by 0.01 eV per atom, and by 0.02 in oxides."]}, "structure": {"cell": {"a": 8.237, "c": 6.685}, "sites": [["Tl", "4a", 0, 0, 0.25], ["Ga", "4b", 0, 0.5, 0.25], ["Te", "8h", 0.1745, 0.6745, 0]], "relaxed_in": "LDA", "starting_structure": "a measured one from the Crystallography Open Database", "before_relaxation": {"space_group": "I4/mcm", "cell": {"a": 8.429, "c": 6.865}, "sites": [["Tl", "4a", 0, 0, 0.25], ["Ga", "4b", 0, 0.5, 0.25], ["Te", "8h", 0.17, 0.67, 0]]}}, "values": {"volume_Å3_per_atom": 28.35, "density_g_per_cm3": 7.75, "formation_energy_eV_per_atom": -0.312, "band_gap_eV": 0.0, "magnetic_order": "none"}, "measured": ["Measured at an unlisted temperature: a = 8.429 Å and c = 6.865 Å (Müller et al., Zeitschrift für anorganische und allgemeine Chemie 398, 207, 1973; COD 1527851). The relaxed volume is 7.0% smaller. In the measured cell, the relaxed fractional coordinates put every atom within 0.06 Å of its measured place."], "notes_on_the_results": {"notes": ["Relaxed TlGaTe₂: space group I4/mcm, 8 atoms in the primitive cell, 28.35 Å³ per atom, 7.75 g/cm³", "Neighbours: Tl has 2 Tl at 3.34 Å and 8 Te at 3.47 Å. Ga has 4 Te at 2.63 Å [GaTe₄ tetrahedron, angles 101 to 114°]. Te has 2 Ga at 2.63 Å (79° apart) and 4 Tl at 3.47 Å. The shortest Ga–Ga distance is 3.34 Å.", "Formation energy: −0.312 eV per atom, from hcp Tl (space group P6_3/mmc), α-Ga (space group Cmce) and trigonal Te (space group P3_121).", "Magnetism: no moments survive from a start with parallel spins.", "Band gap (LDA): none, or under 0.05 eV, as the valence and conduction bands touch or nearly do. The density of states at the Fermi level, averaged over about 0.1 eV, is under 0.02 per eV per atom."]}, "run_times": {"this_calculation": ["LDA single point, 3 runs (8 atoms, 45 k-points): from 3 s (light settings) to 5 s (spin-polarised) on 4 vCPUs (AMD EPYC), summing to 12 s.", "LDA relaxation, 2 runs (8 atoms): 8 s (96 k-points, 6 steps) and 8 s (192 k-points, 4 steps) on 4 vCPUs (AMD EPYC).", "LDA single point with band energies, 3 runs (8 atoms, 96 k-points): from 5 s (bands at 34 k-points) to 7 s (bands at 60 k-points) on 4 vCPUs (AMD EPYC), summing to 17 s.", "LDA single point with band energies (8 atoms, 96 k-points, bands at 310 k-points): 23 s on 16 vCPUs (Intel Xeon).", "Together these used 9.1 vCPU-minutes."]}}